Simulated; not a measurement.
{"what": "the Ge 2p and O 1s XPS lines at a defect", "defect": "a dangling bond on Ge, backed by three Ge", "place": "0.9 Å into the Ge from interface 1, Ge(110) under GeO₂", "stack": "GeO₂ on Ge(110)", "model": "The clean cell has 202 atoms and is 11.4 × 12.0 Å in the plane. It repeats 16 Å of Ge and 12 Å of amorphous GeO₂, with no vacuum. In the plane the Ge has r²SCAN's lattice constant (a = 5.677 Å). The film is one small, fully bonded network of about 3.7 g/cm³, which stands in for the glass. The channel's atoms with one, two and three bonds to O number 10, 0 and 1 at interface 1, and 10, 0 and 1 at interface 2. The cell is one of 48 networks that were annealed by switching bonds under a model of springs, with four H atoms on chosen sorts of site. The learned potential PET-MAD relaxed the lowest, and r²SCAN chose among eight for a low energy, a clean gap, a small field in the channel and a usual density. The cell was aged until 47 anneals and pushes with PET-MAD proposed nothing that r²SCAN put 0.01 eV lower. r²SCAN then relaxed its atoms and its period. A real interface has many local structures, and this is only one.", "method": "XPS binding energies by ΔSCF in VASP 6.6.1, with plane waves to 420 eV and PAW potentials, in the screened hybrid HSE06, the meta-GGA r²SCAN and the GGA PBEsol, each self-consistent. A binding energy is the total energy with one core electron taken from one atom, less the ground state's, with the atoms held. The valence electrons relax about the hole. The hole is spherical and has no spin, and the other core electrons are frozen, so there are no multiplets, spin–orbit splittings, satellites or widths. The structures were relaxed beforehand in our DFT code's HSE06. The runs have the one k-point (¼, ¼, ¼). The electron leaves the cell, and the hole's periodic images are removed by this study's own solution of Komsa and Pasquarello's model, with the layers' calculated optical permittivities. That leaves a lone hole at its nearest interface, with the thick layer on each side going on for ever, and with any layer of under 8.5 Å between them as it is. No layer has free carriers. The defect has the lowest form that a search found near its site, from starts that were built by rule or proposed by learned potentials. It's named as it was built, and its bonds show what it became. Only a few of the added and near atoms have a hole. Most near ones were picked for a bond to an added atom or for the largest change of their potential in our DFT code, so they aren't typical. Each charge has the spin that a search for lower electronic states found in our DFT code, and keeps it with the hole. Of the charges that stayed at the defect, those given are up to three that HSE06 has lowest as the Fermi level crosses the gap of Ge, with the one at its top, and the neutral one of a bare O vacancy. None under −4 was tried, and those over +4 only for some impurities and added protons. The defect's own images are removed by that model too, with static permittivities, and its cell is lined up with the clean stack at the far atoms. The PAW files are Ge_d_GW, H and O. VASP's warning from BRMIX comes once, as a charged cell's run starts from neutral atoms' densities, and is harmless there. Where mixing didn't settle, a run went on by direct minimisation, and any error from FEXCP is that first try's.", "known_errors": "Against measurements, this study's HSE06 values (r²SCAN's at metals) were off on average by 0.32 eV (28.4%) in 55 shifts of atoms at interfaces or defects (with the right sign in 50 of the 51 of 0.3 eV or more), 0.33 eV (12.1%) in 16 shifts between layers (with the right sign in 16 of the 16 of 0.3 eV or more) and 0.42 eV (42% of a typical shift of 1 eV) in 38 lines counted from another element's or from a metal's Fermi level. Our marks are 25% with nine right signs in ten for each of the first two groups, and 0.5 eV for the third. By those, the first misses. Without GeO₂'s values, whose miss led us to change Ge's PAW file, the first group was 0.29 eV (26.6%) off, and the first misses. 49 more measured values have no calculated one. A measured peak's assignment to a bonding is itself often inferred, and some were measured on another shell, as Ga's and Ge's 3d. Of the shifts in the first two groups, Ge's 5 were 0.70 eV (39%) off, too small; O's 12 were 0.50 eV (32.1%) off. As a test of the frozen core, HSE06's shifts between gas molecules were set against all-electron ΔSCF in PySCF: Ge 2p was, on average over 4 shifts, 0.04 eV (1%) too large; O 1s was, on average over 15 shifts, 0.02 eV (1%) off. In r²SCAN, a cell of twice the area moved six shifts in three clean stacks by up to 0.04 eV (4% of a shift of 1 eV), and a 4 × 4 mesh of k-points by up to 0.01. A shift between two layers includes this model's interface dipole. Its error can only be judged from the band offsets, which have the functional's own error too. In our DFT code's HSE06 its barrier for holes from Ge into amorphous GeO₂, as a mean over its interfaces, is 0.70 eV (17%) under the median of 3 laboratories' measurements, which span 0.9 eV. Over this study's defects the size checks average 0.02, 0.03 and 0.07 eV at charges 0, ±1 and ±2 (about 9, 3 and 6% of the initial-state changes), though far-reaching forms have none. At ±3 and ±4, where few have one, the correction for the defect's images averages 0.4 eV (25%). No higher charge has one, so those are the least sure. ", "notes": ["An unpaired electron splits the lines of the atoms that it lies on, and the values are of the mean.", "No value is given where it wasn't run, as r²SCAN's hole had drawn electrons into an empty level. That is so in HSE06 for Ge94 in charge 0.", "No value is given where the hole pulls an empty level under the filled ones, and draws electrons into it, which sudden photoemission need not do. That is so in r²SCAN and PBEsol for Ge94 in charge 0."], "conventions": "A shift is positive where the binding energy is higher, and counts from a layer's mean line in the clean stack: Ge 2p from that of the Ge and O 1s from that of the amorphous GeO₂. A mean line is that of the layer's regular inner atoms, with their mean initial state and the mean screening of up to three of them. A shift's initial-state part is that of the core's Kohn–Sham level in the ground state, and its final-state part is the rest, which comes from how the hole is screened. Each binding energy is calculated as a difference from the same line in a gas, and put on an absolute scale by the measured O 1s at 539.9 eV in H₂O (as given in Huang, J. Chem. Theory Comput., 20, 7990, 2024). A shift uses no measured value. The valence edge of Ge is its bulk's, at the layer's middle in the clean stack, in each functional's own bands, and a crystal's includes spin–orbit coupling. Its distance from this cell's last filled level is our DFT code's, with r²SCAN's for PBEsol. A measurement from the Fermi level is higher by that level's height over the edge. An IAO charge is an atom's charge in our DFT code's intrinsic atomic orbitals, in HSE06, without the hole. Atoms keep their numbers in the clean stack. A depth counts from the plane that divides two layers, which an interface's own atoms can lie on either side of. Both interfaces are Ge(110) under GeO₂. Added atoms follow the last. A change is an atom's binding energy with the defect, less its own in the clean stack. Places in Å count from the defect's centre, with z across the layers. A size check is what a cell of twice the area, relaxed again, would add to a line's initial-state part, going by the potential at that atom in our DFT code's HSE06. The values don't include it.", "mean_lines_of_the_clean_stack": [{"line": "Ge 2p", "layer": "Ge", "inner_atoms": 50, "of_which_a_hole_counts_in_the_mean": 1, "shift_eV": "the zero", "Ge 2p binding energy from the valence edge of Ge, less that of gaseous GeH₄ from the vacuum, eV": {"HSE06": -7.54, "r²SCAN": -7.45, "PBEsol": -7.23}, "standard_deviation_of_their_initial_state_shifts_in_PBEsol_eV": 0.03, "slope_of_the_layer's_initial_state_shifts_along_z_in_PBEsol_eV_per_nm": 0.01, "part of the line that is screening by the other layers, in the continuum model, eV": 0.02}, {"line": "Ge 2p", "layer": "amorphous GeO₂", "inner_atoms": 16, "of_which_a_hole_counts_in_the_mean": 3, "shift_eV": {"HSE06": 2.23, "r²SCAN": 2.2, "PBEsol": 2.02}, "Ge 2p binding energy from the valence edge of Ge, less that of gaseous GeH₄ from the vacuum, eV": {"HSE06": -5.31, "r²SCAN": -5.25, "PBEsol": -5.21}, "standard_deviation_of_their_initial_state_shifts_in_PBEsol_eV": 0.07, "slope_of_the_layer's_initial_state_shifts_along_z_in_PBEsol_eV_per_nm": 0.1, "part of the line that is screening by the other layers, in the continuum model, eV": -0.19}, {"line": "O 1s", "layer": "amorphous GeO₂", "inner_atoms": 30, "of_which_a_hole_counts_in_the_mean": 3, "shift_eV": "the zero", "O 1s binding energy from the valence edge of Ge, eV": {"HSE06": 531.26, "r²SCAN": 531.46, "PBEsol": 531.68}, "standard_deviation_of_their_initial_state_shifts_in_PBEsol_eV": 0.12, "slope_of_the_layer's_initial_state_shifts_along_z_in_PBEsol_eV_per_nm": 0.1, "part of the line that is screening by the other layers, in the continuum model, eV": -0.2}], "the_same_atoms_in_the_clean_stack": [{"atom": "Ge94", "place": "0.9 Å into the Ge from interface 1", "bonds_angstrom": {"H97": 1.53, "Ge91": 2.423, "Ge95": 2.431, "Ge84": 2.435}, "iao_charge": 0.04, "Ge 2p shift, eV": {"HSE06": -0.12, "r²SCAN": -0.09, "PBEsol": -0.11}, "parts_of_PBEsol's_shift_eV": {"initial_state": -0.31, "final_state": 0.2}}, {"atom": "O158", "place": "0.6 Å into the amorphous GeO₂ from interface 1", "bonds_angstrom": {"Ge129": 1.741, "Ge91": 1.774}, "bond_angles_degrees": [131], "iao_charge": -0.81, "O 1s shift, eV": {"HSE06": -1.05, "r²SCAN": -1.02, "PBEsol": -1.0}, "parts_of_PBEsol's_shift_eV": {"initial_state": -0.2, "final_state": -0.8}}], "with_the_defect": [{"charge": "0", "net_spin_moment_mu_B": 1, "hirshfeld_spins_in_dft's_HSE06": {"Ge94": 0.52}, "Fermi levels at which our DFT code's HSE06 has it lowest of the charges that stayed at the defect, in eV over the valence edge of Ge where that layer comes nearest, in a gap of 0.67 eV": [0.0, 0.11], "place": "0.9 Å into the Ge from interface 1", "atoms_with_a_hole": [{"atom": "Ge94", "which": "0.0 Å from the defect's centre", "place": "0.9 Å into the Ge from interface 1", "bonds_angstrom": {"Ge91": 2.426, "Ge84": 2.442, "Ge95": 2.446}, "bond_angles_degrees": [107, 108, 109], "iao_charge": 0.02, "size_check_eV": 0.0}, {"atom": "O158", "which": "3.3 Å from the defect's centre", "place": "0.6 Å into the amorphous GeO₂ from interface 1", "bonds_angstrom": {"Ge129": 1.74, "Ge91": 1.773}, "bond_angles_degrees": [132], "iao_charge": -0.81, "O 1s shift, eV": {"HSE06": -1.09, "r²SCAN": -1.07, "PBEsol": -1.05}, "parts_of_PBEsol's_shift_eV": {"initial_state": -0.23, "final_state": -0.82}, "change_eV": {"HSE06": -0.04, "r²SCAN": -0.05, "PBEsol": -0.06}, "parts_of_PBEsol's_change_eV": {"initial_state": -0.03, "final_state": -0.03}, "size_check_eV": 0.0}], "near_atoms_angstrom": {"Ge94": [0.0, 0.0, 0.0], "Ge91": [1.44, 1.95, -0.12], "Ge84": [-1.37, 0.02, -2.02], "Ge95": [1.42, -1.99, -0.04], "O158": [2.29, 1.92, 1.44], "O162": [2.3, -1.97, 1.5], "O157": [-0.64, 1.97, 2.82], "O199": [-2.83, 2.3, 1.16], "Ge103": [-1.4, 3.17, 1.76], "Ge76": [-2.89, -1.91, -1.8], "Ge89": [-0.01, 3.92, -0.1], "Ge90": [0.02, -3.99, 0.02], "Ge75": [2.92, -1.91, -2.0], "Ge70": [0.03, 0.04, -4.04], "Ge74": [-2.71, 2.06, -2.22], "Ge73": [2.9, 2.03, -2.08], "O192": [-0.81, -3.75, 1.59]}, "PBEsol's initial-state changes of the near atoms' lines, with no hole, eV": {"Ge94 2p": -0.06, "Ge91 2p": -0.06, "Ge84 2p": -0.03, "Ge95 2p": 0.01, "O158 1s": -0.03, "O162 1s": -0.01, "O157 1s": 0.0, "O199 1s": 0.0, "Ge103 2p": -0.02, "Ge76 2p": -0.01, "Ge89 2p": -0.03, "Ge90 2p": -0.01, "Ge75 2p": 0.02, "Ge70 2p": 0.01, "Ge74 2p": -0.01, "Ge73 2p": -0.01, "O192 1s": -0.01}}, {"charge": "−1", "net_spin_moment_mu_B": 0, "Fermi levels at which our DFT code's HSE06 has it lowest of the charges that stayed at the defect, in eV over the valence edge of Ge where that layer comes nearest, in a gap of 0.67 eV": [0.11, 0.67], "place": "0.5 Å into the Ge from interface 1", "atoms_with_a_hole": [{"atom": "Ge94", "which": "0.0 Å from the defect's centre", "place": "0.5 Å into the Ge from interface 1", "bonds_angstrom": {"Ge91": 2.48, "Ge95": 2.491, "Ge84": 2.503}, "bond_angles_degrees": [93, 94, 96], "iao_charge": -0.09, "Ge 2p shift, eV": {"HSE06": -1.15, "r²SCAN": -1.11, "PBEsol": -0.97}, "parts_of_PBEsol's_shift_eV": {"initial_state": -1.08, "final_state": 0.11}, "change_eV": {"HSE06": -1.03, "r²SCAN": -1.02, "PBEsol": -0.86}, "parts_of_PBEsol's_change_eV": {"initial_state": -0.78, "final_state": -0.08}, "size_check_eV": 0.02}, {"atom": "O158", "which": "3.4 Å from the defect's centre", "place": "0.6 Å into the amorphous GeO₂ from interface 1", "bonds_angstrom": {"Ge129": 1.733, "Ge91": 1.791}, "bond_angles_degrees": [134], "iao_charge": -0.82, "O 1s shift, eV": {"HSE06": -1.49, "r²SCAN": -1.43, "PBEsol": -1.35}, "parts_of_PBEsol's_shift_eV": {"initial_state": -0.54, "final_state": -0.81}, "change_eV": {"HSE06": -0.43, "r²SCAN": -0.41, "PBEsol": -0.35}, "parts_of_PBEsol's_change_eV": {"initial_state": -0.35, "final_state": 0.0}, "size_check_eV": 0.01}], "near_atoms_angstrom": {"Ge94": [0.0, 0.0, 0.0], "Ge91": [1.64, 1.79, -0.49], "Ge95": [1.64, -1.83, -0.43], "Ge84": [-0.98, 0.04, -2.3], "O157": [-0.38, 2.04, 2.48], "O158": [2.55, 1.92, 1.05], "O162": [2.57, -1.92, 1.1], "O199": [-2.6, 2.41, 0.82], "Ge103": [-1.11, 3.22, 1.36], "Ge76": [-2.56, -1.86, -2.2], "Ge89": [0.32, 3.88, -0.51], "Ge90": [0.36, -3.93, -0.38], "O192": [-0.48, -3.75, 1.19], "H102": [-3.27, 1.43, 1.94], "Ge74": [-2.39, 2.05, -2.59], "O139": [-1.86, -0.75, 3.57], "O200": [-3.45, -1.83, 1.57]}, "PBEsol's initial-state changes of the near atoms' lines, with no hole, eV": {"Ge94 2p": -0.78, "Ge91 2p": -0.46, "Ge95 2p": -0.43, "Ge84 2p": -0.43, "O157 1s": -0.25, "O158 1s": -0.35, "O162 1s": -0.35, "O199 1s": -0.24, "Ge103 2p": -0.25, "Ge76 2p": -0.27, "Ge89 2p": -0.33, "Ge90 2p": -0.31, "O192 1s": -0.25, "Ge74 2p": -0.26, "O139 1s": -0.21, "O200 1s": -0.21}}], "agreement_of_the_functionals_on_the_changes": {"margin": 0.1, "all methods": {"on_each_atom's_sign": {"agree": 2, "disagree": 0, "too_close_to_tell": 1}, "on_each_pair's_order": {"agree": 3, "disagree": 0}}, "r²SCAN against HSE06": {"on_each_atom's_sign": {"agree": 2, "disagree": 0, "too_close_to_tell": 1}, "on_each_pair's_order": {"agree": 3, "disagree": 0}, "mean_difference": 0.00667, "mean_absolute_difference_as_percent_of_the_mean_size": 2.7, "mean_absolute_difference_in_changes_between_atoms_as_percent_of_their_mean_size": 3.0}, "PBEsol against HSE06": {"on_each_atom's_sign": {"agree": 2, "disagree": 0, "too_close_to_tell": 1}, "on_each_pair's_order": {"agree": 3, "disagree": 0}, "mean_difference": 0.0767, "mean_absolute_difference_as_percent_of_the_mean_size": 18.0, "mean_absolute_difference_in_changes_between_atoms_as_percent_of_their_mean_size": 19.2}}, "median minutes for one hole on 32 CPUs, with each functional starting from the last one's orbitals": {"PBEsol": 7.8, "r²SCAN": 8.3, "HSE06": 61.9}, "run_times": ["single points of the ground state in VASP, in PBEsol, then r²SCAN, then HSE06, 3 runs (201 to 202 atoms): 4,820 to 12,518 s each on 32 vCPUs (AMD EPYC, Intel Xeon).", "single points with a core hole in VASP, in PBEsol, then r²SCAN, then HSE06, 12 runs (201 to 202 atoms): 3,496 to 6,428 s each on 32 vCPUs (AMD EPYC, Intel Xeon).", "single points with a core hole in VASP, in PBEsol, then r²SCAN (201 atoms): 1,947 s on 32 vCPUs (AMD EPYC)."]}